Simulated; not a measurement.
{"property": "energy of a planar fault", "host": "MoSi2", "host_structure": "C11b", "fault": "stacking fault on (1 1 0), with a shift of 1/4[1 -1 1]", "condition": "−2% of biaxial strain", "series": ["The stacking fault on (1 1 0), with a shift of 1/4[1 -1 1] in C11b MoSi2, by biaxial strain"], "definition": "The energy is the excess over the perfect crystal, for each unit of the fault's area. The strain lies in the fault's plane, and the crystal is free along the normal.", "method": "r²SCAN, with plane waves and PAW, in a periodic cell of 33 atoms with no vacuum, and one fault in its 25 Å. Its structure was searched for in the unstrained neutral crystal. The learned potential PET-MAD relaxed 4 shaken starts, and 4 in cells doubled in the plane. r²SCAN relaxed the ideal structure, the potential's lowest and a shake of the best, with the atoms and the cell's third vector free. No atom was added or removed. The best was then shaken and relaxed again with the biaxial strain, so a quite different form that this favours would be missed. The plane waves faded out smoothly about a cutoff of 450 eV, with Gaussian smearing of 0.2 eV, and energies are taken to zero width. It was relaxed on 9×9×2 (generalised) k-points, and its energy is on 18×18×4 (generalised). The DFT code's search for lower electronic states ran on each final structure, on the coarser mesh, and included magnetic ones. PBEsol, RPBE and LDA repeated it as single points on r²SCAN's structures, at 300, 300 and 300 eV. The structures were scaled by 0.998 for PBEsol, 1.010 for RPBE and 0.993 for LDA, which brings the pure host to that functional's own volume. There is no spin–orbit coupling, and no vibration or temperature. Neighbours are listed out to 3.14 Å, or to 1.22 times the nearest one's distance if that is more.", "known_errors": "This method missed its check against measurements. On 15 faults in eight ordered metals the median error was 41% (57 mJ/m²), 13 were too high, seven of them twofold or more, and only 52 of 75 pairs were in the right order. Cells half as long again moved 14 faults' energies by 1.2 mJ/m² (0.5%) on average, and at most by 9 (2.5%). A search with about three times the starts changed none of 19 boundaries drawn at random. A metal's expansion is an estimate, corrected by the finer mesh's stress and a guessed stiffness, and can differ by 0.05 Å from its relaxed structure's. The effect of strain or of carriers hasn't been checked against measurements.", "fault_energy_mJ_per_m2": {"r2SCAN": 403, "PBEsol": 367, "RPBE": 359, "LDA": 372}, "agreement": "The methods agree on the sign. They span 44, or 12% of their mean size.", "at_the_fault_r2SCAN": {"energy_for_each_cell_of_the_plane_meV": 427.2, "area_of_that_cell_ang2": 17.0, "on_the_coarser_mesh_mJ_per_m2": 399, "expansion_along_the_normal_ang": -0.05, "nearest_inequivalent_atoms": [{"element": "Mo", "height_ang": -3.39, "neighbours_ang": "2 Si at 2.552, 2 Si at 2.557, 2 Si at 2.565, 2 Si at 2.605, 2 Si at 2.611", "bader_charge_e": 0.1}, {"element": "Si", "height_ang": -1.12, "neighbours_ang": "1 Si at 2.537, 1 Mo at 2.548, 1 Mo at 2.555, 2 Si at 2.569, 1 Mo at 2.572, 1 Si at 2.578, 1 Mo at 2.588, 1 Mo at 2.605, 1 Si at 2.609", "bader_charge_e": -0.04}, {"element": "Mo", "height_ang": 1.12, "neighbours_ang": "2 Si at 2.548, 2 Si at 2.555, 2 Si at 2.572, 2 Si at 2.588, 2 Si at 2.599", "bader_charge_e": 0.07}, {"element": "Si", "height_ang": 3.39, "neighbours_ang": "1 Si at 2.532, 1 Mo at 2.552, 1 Mo at 2.557, 1 Mo at 2.565, 1 Si at 2.566, 1 Si at 2.576, 2 Mo at 2.601, 1 Si at 2.609, 1 Si at 2.624", "bader_charge_e": -0.05}]}, "perfect_crystal_r2SCAN": {"space_group": "I4/mmm (139)", "unstrained_cell_to_which_the_indices_refer": {"a_ang": 3.202, "b_ang": 3.202, "c_ang": 7.818, "alpha": 90.0, "beta": 90.0, "gamma": 90.0}, "bulk_modulus_at_fixed_shape_and_sites_GPa": 222, "stress_xx_yy_zz_GPa_tension_positive": [-13.2, -12.5, 0.0], "atoms": [{"element": "Mo", "neighbours_ang": "4 Si at 2.555, 2 Si at 2.564, 4 Si at 2.608", "bader_charge_e": 0.1}, {"element": "Si", "neighbours_ang": "1 Si at 2.533, 2 Mo at 2.555, 1 Mo at 2.564, 2 Si at 2.570, 2 Mo at 2.608, 2 Si at 2.623", "bader_charge_e": -0.05}]}, "structure_r2SCAN": {"space_group": "C2/m (12)", "cell_ang": [[4.427, 0.0, 0.0], [2.203, 3.84, 0.0], [-2.214, 0.0, 25.02]], "atoms_ang": ["Mo 3.317 1.921 1.178", "Si 1.098 0.636 1.177", "Si 5.536 3.207 1.177", "Mo 0.002 0.002 3.457", "Si 4.412 2.556 3.456", "Si 2.222 1.287 3.456", "Mo 3.317 1.921 5.739", "Si 1.096 0.635 5.734", "Si 5.538 3.208 5.734", "Mo 0.002 0.002 8.019", "Si 4.411 2.559 8.013", "Si 2.223 1.284 8.013", "Mo 3.317 1.921 10.283", "Si 1.117 0.636 10.286", "Si 1.090 3.207 10.286", "Mo 1.104 1.921 12.533", "Si 3.331 0.636 12.530", "Si 3.303 3.207 12.530", "Mo 2.215 0.002 14.797", "Si 2.198 2.559 14.803", "Si 0.009 1.284 14.803", "Mo 1.104 1.921 17.076", "Si -1.117 0.635 17.081", "Si 3.324 3.208 17.081", "Mo 2.215 0.002 19.358", "Si 2.199 2.556 19.360", "Si 0.008 1.287 19.360", "Mo 1.104 1.921 21.638", "Si -1.116 0.636 21.639", "Si 3.323 3.207 21.639", "Mo 2.215 0.002 23.918", "Si 2.199 2.556 23.918", "Si 0.008 1.287 23.918"]}, "run_times": ["r²SCAN relaxation of the perfect crystal, in the DFT code (3 atoms): 56 s on 8 vCPUs (AMD EPYC).", "a search of a boundary's structures on the learned potential PET-MAD (33 atoms): 34 s on 16 vCPUs (Intel Xeon).", "r²SCAN relaxation of a fault, with single points of it and of the perfect crystal, in the DFT code (33 atoms): 749 s on 16 vCPUs (AMD EPYC).", "r²SCAN relaxation of a fault under its strain or carriers, with single points of it and of the perfect crystal, in the DFT code (33 atoms): 2,511 s on 16 vCPUs (Intel Xeon).", "PBEsol search for the perfect crystal's volume, in the DFT code (3 atoms): 12 s on 8 vCPUs (AMD EPYC).", "PBEsol single points on r²SCAN's structures, in the DFT code (33 atoms): 173 s on 16 vCPUs (Intel Xeon).", "RPBE search for the perfect crystal's volume, in the DFT code (3 atoms): 15 s on 8 vCPUs (AMD EPYC).", "RPBE single points on r²SCAN's structures, in the DFT code (33 atoms): 622 s on 16 vCPUs (Intel Xeon).", "LDA search for the perfect crystal's volume, in the DFT code (3 atoms): 12 s on 8 vCPUs (AMD EPYC).", "LDA single points on r²SCAN's structures, in the DFT code (33 atoms): 343 s on 16 vCPUs (Intel Xeon)."]}